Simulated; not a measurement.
{"formula": "CsAuPaTe3", "space_group": "Cmcm", "property": "relaxed structure and formation energy", "method": {"name": "r²SCAN+rVV10", "program": "dft", "known_error": "On compounds of Pa to Cm in our tests, with or without rVV10, it missed over 50 measured formation enthalpies by 0.07 to 0.08 eV per atom and 147 volumes by 2.2% on average. Its competing phases and elements may have used any of our builds. Put on one zero, their energies agreed within 0.13 meV per atom in nine of ten, but about one magnetic run in fifty ended in another state."}, "notes": ["A learned potential took the relaxation's first steps, and DFT finished it. No distortion of lower symmetry was looked for, except any that an order of spins or orbitals brings, so the crystal may be unstable against one.", "The values with spin–orbit coupling rest on a further run, with no atom moved and the spins started along c. All the others leave it out. With Pa to Cm we haven't tested the coupling's effect on the formation energy against measurement, and it can differ much between functionals and between programs.", "The hull is built from a list of measured and predicted phases of these elements, in the same method. Most of those were relaxed by a learned potential and then loosely by DFT, which in a few left the potential's cell as it was.", "In our tests the cohesive energies of 22 transition metals missed by 0.4 eV per atom on average, and a compound carries its elements' errors in proportion.", "In our tests the cohesive energies of Th to Cm missed by up to 1 eV per atom.", "A label such as Te1 counts that element's sites, in the structure's order.", "The formation energy is relative to bcc Cs, fcc Au, tetragonal Pa and trigonal Te.", "Our list of phases has no other structure of this formula, so none was compared.", "Few compounds of Pa have been made, so a missing competing phase is likelier than usual.", "A partly filled 5f shell has several states in r²SCAN, and a calculation can end in one that is up to 0.1 eV per atom above the lowest, with another gap and another ranking of the magnetic orders.", "The moments on protactinium are the spins alone, without the orbital moment, which opposes the spin and is usually as large or larger. The real moments on protactinium, and their order, may be quite different, or they may vanish.", "Protactinium has no stable isotope, so this crystal is radioactive.", "Its gap is called direct or indirect in the zone of the magnetic cell, which is twice as large as the crystal's primitive cell and folds its bands.", "With moments on an open 5f shell, the gap in r²SCAN+rVV10 was typically one to two thirds of HSE06's in our tests, both without spin–orbit coupling, which may narrow them.", "With spin–orbit coupling a gap in r²SCAN+rVV10 is usually too narrow, so it needn't be nearer the real one than the gap without.", "r²SCAN+rVV10 can choose the wrong magnetic order, or give one to a crystal that really has none."], "caution": "Some of these results are doubtful; see the notes after them.", "structure": {"cell": {"a": 4.446, "b": 16.678, "c": 11.502}, "sites": [["Cs", "4c", 0, 0.2503, 0.25], ["Au", "4c", 0, 0.5375, 0.25], ["Pa", "4a", 0, 0, 0], ["Te", "4c", 0, 0.9345, 0.25], ["Te", "8f", 0, 0.3736, 0.5483]], "relaxed_in": "r²SCAN+rVV10", "before_relaxation": {"source": "a guess, made by putting other elements into another crystal's structure, and relaxing or resizing it with learned potentials", "space_group": "Cmcm", "cell": {"a": 4.432, "b": 17.554, "c": 11.412}, "sites": [["Cs", "4c", 0, 0.2508, 0.25], ["Au", "4c", 0, 0.5299, 0.25], ["Pa", "4a", 0, 0, 0], ["Te", "4c", 0, 0.9321, 0.25], ["Te", "8f", 0, 0.38, 0.5519]]}}, "values": {"formation_energy_eV_per_atom": -0.997, "energy_above_hull_meV_per_atom": 0, "cohesive_energy_eV_per_atom": 4.16, "band_gap_eV": 0.78, "gap_is_direct": true, "least_direct_gap_eV": 0.78, "density_g_per_cm3": 7.35, "volume_Å3_per_atom": 35.54, "magnetic_order": "antiferromagnetic", "kind_of_order_is_decided_in_this_method": true, "net_moment_μB_per_formula_unit": 0.0, "formation_energy_with_spin_orbit_eV_per_atom": -0.988, "band_gap_with_spin_orbit_eV": 0.62, "dimensions_of_bonding": 3, "is_polar": false, "nearest_neighbours_Å": {"Au–Te": 2.75, "Pa–Te": 3.08, "Cs–Te": 3.79}, "neighbours": {"Cs": "8 Te (2 at 3.79, 4 at 3.82 and 2 at 4.00 Å)", "Au": "4 Te (2 at 2.75 and 2 at 2.81 Å) [AuTe₄ tetrahedron, angles 105 to 115°]", "Pa": "6 Te (2 at 3.08 and 4 at 3.11 Å) [PaTe₆ octahedron, angles 86 to 94°]", "Te1": "2 Au at 2.81 Å, 2 Pa at 3.08 Å and 2 Cs at 3.79 Å", "Te2": "1 Au at 2.75 Å, 2 Pa at 3.11 Å and 3 Cs (2 at 3.82 and 1 at 4.00 Å)"}, "shortest_distances_of_other_pairs_Å": {"Au–Pa": 3.69}, "lowest_mixture_of_other_formulas": [{"formula": "CsPa2Te5", "space_group": "I4/mcm", "share_of_atoms": 0.667, "formation_energy_eV_per_atom": -1.154, "structure_is_from": "OQMD"}, {"formula": "CsAuTe", "space_group": "Pmma", "share_of_atoms": 0.25, "formation_energy_eV_per_atom": -0.791, "structure_is_from": "the Materials Project"}, {"formula": "Au", "share_of_atoms": 0.083}], "energy_above_that_mixture_meV_per_atom": -30}, "notes_on_the_results": {"notes": ["Through its 4 Te, Au shares edges with 4 Pa, and corners with 2 Au (Au–Te–Au 105°). Through its 6 Te, Pa shares edges with 4 Au and 2 Pa, and corners with 2 Pa (Pa–Te–Pa 138°). That count leaves out Cs.", "Spin–orbit coupling changes the gap by at most a third, and on average narrows the direct gaps by under a third of the least one, so the bands are taken not to be inverted by it. Its band edges weren't searched for again with spin–orbit coupling, so its gap with that may be too wide."]}, "run_times": {"relaxation_and_ground_state": ["The learned potential PET-MAD, first guess at the structure, which DFT may not use (12 atoms): 15 s on 4 vCPUs (AMD EPYC).", "r²SCAN+rVV10 single point, 2 runs (12 atoms): 42 s (96 k-points, light settings) and 52 s (24 k-points, spin-polarised) on 4 vCPUs (Intel Xeon).", "r²SCAN+rVV10 single point, 9 runs (spin-polarised, light settings): from 12 s (12 atoms, 96 k-points) to 2.1 min (24 atoms, 48 k-points) on 16 vCPUs, summing to 9.1 min.", "r²SCAN+rVV10 relaxation, 4 runs (spin-polarised): from 1.9 min (12 atoms, 240 k-points, 2 steps) to 3.2 min (24 atoms, 24 k-points, 7 steps) on 16 vCPUs (Intel Xeon), summing to 9.2 min.", "r²SCAN+rVV10 single point with band energies, 3 runs (24 atoms, spin-polarised): from 39 s (16 k-points, bands at 16 k-points) to 2.5 min (48 k-points, bands at 29 k-points) on 16 vCPUs, summing to 5.4 min.", "r²SCAN+rVV10+SOC single point with band energies (24 atoms, 16 k-points, bands at 16 k-points): 5.9 min on 16 vCPUs (Intel Xeon).", "Together these used 8.0 vCPU-hours."]}}